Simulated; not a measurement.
{"formula": "AgCu2PdF8", "space_group": "C2/m", "property": "electric field gradients and quadrupole couplings", "method": {"name": "r²SCAN+U (U = 3 eV on Cu)", "program": "dft", "known_error": "In our tests on 74 crystals, none a known magnet or with a U, 83 quadrupole couplings lay typically 10% from the measured ones, but small ones can be far off, and in four salts with nearly degenerate d orbitals Fe's Mössbauer splittings were mostly 1.6 to 3 times too large."}, "notes": ["The gradients are for atoms at rest. Vzz is the tensor's principal value of largest size. A coupling is the size of eQVzz/h, for the isotope's tabulated quadrupole moment Q (Stone, IAEA, INDC(NDS)-0833, 2021). A site's number counts its element's sites in the structure's order.", "The gradients are those of the magnetic state, whose order, uneven filling of the orbitals or slight distortion can give a site a gradient or an asymmetry that the structure's symmetry forbids. Where it makes a site's atoms differ, the largest is given. An NQR line leaves out the hyperfine field of that order, which would split it.", "The remaining notes are on the crystal's structure and ground state.", "r²SCAN+U can choose the wrong magnetic order, or give one to a crystal that really has none."], "caution": "Some of these results are doubtful; see the notes after them.", "values": {"sites": {"Ag": {"Vzz_1e21_V_per_m2": 18.2, "asymmetry": 0.22}, "Cu": {"Vzz_1e21_V_per_m2": -20.0, "asymmetry": 0.1, "Vzz_axis": "at 89° to its shortest bond (to F)", "isotope": "63Cu", "quadrupole_coupling_size_MHz": 106, "highest_NQR_line_MHz": 53.2}, "Pd": {"Vzz_1e21_V_per_m2": null}, "F1": {"Vzz_1e21_V_per_m2": 11.4, "asymmetry": 0.89}, "F2": {"Vzz_1e21_V_per_m2": 12.2, "asymmetry": 0.76}, "F3": {"Vzz_1e21_V_per_m2": -10.6, "asymmetry": 0.96}}}, "structure": {"cell": {"a": 6.781, "b": 6.603, "c": 6.959, "beta": 95.63}, "sites": [["Ag", "2a", 0, 0, 0], ["Cu", "4i", 0.5052, 0, 0.7422], ["Pd", "2c", 0, 0, 0.5], ["F", "4i", 0.3116, 0, 0.5215], ["F", "4i", 0.3111, 0, 0.0287], ["F", "8j", 0.0059, 0.2126, 0.7362]], "relaxed_in": "r²SCAN+U (U = 3 eV on Cu)", "starting_structure": "a calculated one from the Alexandria database"}, "ground_state": {"method": "r²SCAN+U", "program": "dft", "energy_above_hull_meV_per_atom": 50, "magnetic_order": "ferrimagnetic"}, "notes_on_the_results": {"notes": ["In 10²¹ V/m², Vzz comes out as −2.65 (asymmetry 0.93) at Pd. That isn't given as a value, since it's what is left of large parts that cancel, on which our codes have disagreed.", "By Löwdin's projections, Cu's d orbitals hold 9.16 electrons, and dxy + dx²−y² − (dxz + dyz)/2 − dz² is −0.75, with z along the axis of Vzz. These counts move charge from anions to cations, so they compare only between sites with like neighbours, and to about 0.03 electron. A positive imbalance makes Vzz more positive, but uneven p orbitals, which aren't counted, often outweigh it.", "At Ag, F1, F2 and F3, a coarser mesh of k-points may change the gradient by up to a quarter, or by 0.04 × 10²¹ V/m² where it is small.", "Where the asymmetry is near 1, Vzz's sign and axis say little.", "The remaining notes are on the crystal's structure and ground state.", "The electrons with a U may settle in several states, and this is the lowest that a search found in this cell.", "The ground state's Fermi level lies about 0.4 eV below a gap of about 1.4 eV, with 1 hole between them for every 12 atoms.", "The crystal comes out as a metal with its U, which suits insulators: a U favours moments, and an order of charges or orbitals that would open a gap can be missed."]}, "run_times": {"this_property": ["r²SCAN+U single point with electric field gradients, 2 runs (12 atoms, spin-polarised): 49 s (605 k-points) and 1.7 min (1,372 k-points) on 16 vCPUs (AMD EPYC).", "r²SCAN+U single point (12 atoms, 576 k-points, spin-polarised): 55 s on 16 vCPUs (AMD EPYC).", "Together these used 55 vCPU-minutes."]}}